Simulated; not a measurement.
{"series": "On amorphous ZrF₄, one Zr atom takes one NMe₂ after another", "what_changes": "their number", "about": "These values are gathered from the members' own records, and the series may have further members that aren't given here. A pair of members is compared in the methods that have both. The methods disagree on it if two put it in opposite orders, each by more than any stated margin, and it's otherwise too close to tell if one is within that margin. Signs are counted likewise. A percentage is null where the mean size is within the margin. Agreement between methods doesn't show that they're right.", "quantities": [{"quantity": "the energy to take up the last ligand from its acid, in eV", "methods_and_checks": ["A model of a step in thermal atomic layer etching. Materials and reagents are varied systematically, so this pair needn't be a known or workable etch. Each value is the energy of its equation's right side less the left, so a large positive one is a very unfavourable step. What isn't in square brackets is a gas. Each gas is the one written molecule, though some would condense or form dimers, as those of Al and Ga do strongly. Plane-wave PAW DFT, with no zero-point terms. Learned potentials proposed the structures, r²SCAN+rVV10 converged them, and any other method is a single point on those. RPBE has no dispersion term, so can put a state that dispersion binds, as it does a large adsorbed molecule, far too high. This sort missed our check against the temperatures at which chlorosilanes and TiCl₄ begin to etch fluoride powders, which tests only an order. Over 17 cases, the energy of an atom's whole removal from one flat face in r²SCAN+rVV10 put 28 of 38 like pairs (74%) in the measured order, where the mark was 75% and chance gives 50%. Those cases rest on seven slabs, and no other ligand or sort of surface was tested. With two or more ligands on the atom, one search alone can miss a far lower form. "], "members": [{"member": "1", "note": "[surface] + HNMe₂ → [Zr with 1 NMe₂] + HF. NMe₂ is dimethylamide. Its own record lists a doubt.", "r²SCAN+rVV10": 0.74, "HSE06-D3(BJ)": 0.66, "rev-vdW-DF2": 0.72, "RPBE": 0.99, "ωB97M-V": 0.75}, {"member": "2", "note": "[Zr with 1 NMe₂] + HNMe₂ → [Zr with 2 NMe₂] + HF. NMe₂ is dimethylamide. By a learned potential, the surface with 2 NMe₂ on its Zr atom and 2 F fewer is metastable by about 0.6 eV. Its own record lists a doubt.", "r²SCAN+rVV10": 1.15, "HSE06-D3(BJ)": 1.05, "rev-vdW-DF2": 1.14, "RPBE": 1.96, "ωB97M-V": 1.16}, {"member": "3", "note": "[Zr with 2 NMe₂] + HNMe₂ → [Zr with 3 NMe₂] + HF. With 3 NMe₂, the Zr atom has moved 2.7 Å from its site. NMe₂ is dimethylamide. By a learned potential, the surface with 3 NMe₂ on its Zr atom and 3 F fewer is metastable by about 0.8 eV. Its own record lists a doubt.", "r²SCAN+rVV10": 1.31, "HSE06-D3(BJ)": 1.16, "rev-vdW-DF2": 1.14, "RPBE": 1.33, "ωB97M-V": 1.3}, {"member": "4", "note": "[Zr with 3 NMe₂] + HNMe₂ → [Zr with 4 NMe₂] + HF. With 3 NMe₂, the Zr atom has moved 2.7 Å from its site. With 4 NMe₂, the Zr atom has moved 3.0 Å from its site. NMe₂ is dimethylamide. By a learned potential, the surface with 3 NMe₂ on its Zr atom and 3 F fewer is metastable by about 0.8 eV. Its own record lists a doubt.", "r²SCAN+rVV10": 1.72, "HSE06-D3(BJ)": 1.82, "rev-vdW-DF2": 1.84, "ωB97M-V": 1.68}]}, {"quantity": "the energy for the atom to leave with its ligands, in eV", "methods_and_checks": ["A model of a step in thermal atomic layer etching. Materials and reagents are varied systematically, so this pair needn't be a known or workable etch. Each value is the energy of its equation's right side less the left, so a large positive one is a very unfavourable step. What isn't in square brackets is a gas. Each gas is the one written molecule, though some would condense or form dimers, as those of Al and Ga do strongly. Plane-wave PAW DFT, with no zero-point terms. Learned potentials proposed the structures, r²SCAN+rVV10 converged them, and any other method is a single point on those. RPBE has no dispersion term, so can put a state that dispersion binds, as it does a large adsorbed molecule, far too high. This sort missed our check against the temperatures at which chlorosilanes and TiCl₄ begin to etch fluoride powders, which tests only an order. Over 17 cases, the energy of an atom's whole removal from one flat face in r²SCAN+rVV10 put 28 of 38 like pairs (74%) in the measured order, where the mark was 75% and chance gives 50%. Those cases rest on seven slabs, and no other ligand or sort of surface was tested. With two or more ligands on the atom, one search alone can miss a far lower form. "], "members": [{"member": "1", "note": "[Zr with 1 NMe₂] → [vacancy] + ZrF₃(NMe₂). Its own record lists a doubt.", "r²SCAN+rVV10": 3.36, "HSE06-D3(BJ)": 3.14, "rev-vdW-DF2": 2.76, "ωB97M-V": 3.37}, {"member": "2", "note": "[Zr with 2 NMe₂] → [vacancy] + ZrF₂(NMe₂)₂. By a learned potential, the surface with 2 NMe₂ on its Zr atom and 2 F fewer is metastable by about 0.6 eV. Its own record lists a doubt.", "r²SCAN+rVV10": 3.39, "HSE06-D3(BJ)": 3.21, "rev-vdW-DF2": 2.75, "ωB97M-V": 3.41}, {"member": "3", "note": "[Zr with 3 NMe₂] → [vacancy] + ZrF(NMe₂)₃. With 3 NMe₂, the Zr atom has moved 2.7 Å from its site. By a learned potential, the surface with 3 NMe₂ on its Zr atom and 3 F fewer is metastable by about 0.8 eV. Its own record lists a doubt.", "r²SCAN+rVV10": 3.32, "HSE06-D3(BJ)": 3.22, "rev-vdW-DF2": 2.79, "RPBE": 0.9, "ωB97M-V": 3.35}, {"member": "4", "note": "[Zr with 4 NMe₂] → [vacancy] + Zr(NMe₂)₄. With 4 NMe₂, the Zr atom has moved 3.0 Å from its site. Its own record lists a doubt.", "r²SCAN+rVV10": 2.96, "HSE06-D3(BJ)": 2.67, "rev-vdW-DF2": 2.25, "ωB97M-V": 3.02}]}, {"quantity": "the energy of the whole removal from this site, in eV", "methods_and_checks": ["A model of a step in thermal atomic layer etching. Materials and reagents are varied systematically, so this pair needn't be a known or workable etch. Each value is the energy of its equation's right side less the left, so a large positive one is a very unfavourable step. What isn't in square brackets is a gas. Each gas is the one written molecule, though some would condense or form dimers, as those of Al and Ga do strongly. Plane-wave PAW DFT, with no zero-point terms. Learned potentials proposed the structures, r²SCAN+rVV10 converged them, and any other method is a single point on those. RPBE has no dispersion term, so can put a state that dispersion binds, as it does a large adsorbed molecule, far too high. This sort missed our check against the temperatures at which chlorosilanes and TiCl₄ begin to etch fluoride powders, which tests only an order. Over 17 cases, the energy of an atom's whole removal from one flat face in r²SCAN+rVV10 put 28 of 38 like pairs (74%) in the measured order, where the mark was 75% and chance gives 50%. Those cases rest on seven slabs, and no other ligand or sort of surface was tested. With two or more ligands on the atom, one search alone can miss a far lower form. "], "members": [{"member": "1", "note": "[surface] + HNMe₂ → [vacancy] + ZrF₃(NMe₂) + HF. Its own record lists a doubt.", "r²SCAN+rVV10": 4.1, "HSE06-D3(BJ)": 3.8, "rev-vdW-DF2": 3.48, "ωB97M-V": 4.12}, {"member": "2", "note": "[surface] + 2 HNMe₂ → [vacancy] + ZrF₂(NMe₂)₂ + 2 HF. Its own record lists a doubt.", "r²SCAN+rVV10": 5.29, "HSE06-D3(BJ)": 4.92, "rev-vdW-DF2": 4.61, "ωB97M-V": 5.32}, {"member": "3", "note": "[surface] + 3 HNMe₂ → [vacancy] + ZrF(NMe₂)₃ + 3 HF. Its own record lists a doubt.", "r²SCAN+rVV10": 6.52, "HSE06-D3(BJ)": 6.09, "rev-vdW-DF2": 5.79, "ωB97M-V": 6.55}, {"member": "4", "note": "[surface] + 4 HNMe₂ → [vacancy] + Zr(NMe₂)₄ + 4 HF. Its own record lists a doubt.", "r²SCAN+rVV10": 7.89, "HSE06-D3(BJ)": 7.36, "rev-vdW-DF2": 7.09, "RPBE": 6.67, "ωB97M-V": 7.9}]}, {"quantity": "the energy to take up the last ligand from another reagent, in eV", "methods_and_checks": ["A model of a step in thermal atomic layer etching. Materials and reagents are varied systematically, so this pair needn't be a known or workable etch. Each value is the energy of its equation's right side less the left, so a large positive one is a very unfavourable step. What isn't in square brackets is a gas. Each gas is the one written molecule, though some would condense or form dimers, as those of Al and Ga do strongly. Plane-wave PAW DFT, with no zero-point terms. Learned potentials proposed the structures, r²SCAN+rVV10 converged them, and any other method is a single point on those. RPBE has no dispersion term, so can put a state that dispersion binds, as it does a large adsorbed molecule, far too high. This sort missed our check against the temperatures at which chlorosilanes and TiCl₄ begin to etch fluoride powders, which tests only an order. Over 17 cases, the energy of an atom's whole removal from one flat face in r²SCAN+rVV10 put 28 of 38 like pairs (74%) in the measured order, where the mark was 75% and chance gives 50%. Those cases rest on seven slabs, and no other ligand or sort of surface was tested. With two or more ligands on the atom, one search alone can miss a far lower form. "], "members": [{"member": "1", "note": "[surface] + Ga(NMe₂)₃ → [Zr with 1 NMe₂] + GaF(NMe₂)₂. Its own record lists a doubt.", "r²SCAN+rVV10": 0.01, "HSE06-D3(BJ)": -0.03, "rev-vdW-DF2": 0.03, "RPBE": 0.08, "ωB97M-V": 0.05}, {"member": "2", "note": "[Zr with 1 NMe₂] + Ga(NMe₂)₃ → [Zr with 2 NMe₂] + GaF(NMe₂)₂. By a learned potential, the surface with 2 NMe₂ on its Zr atom and 2 F fewer is metastable by about 0.6 eV. Its own record lists a doubt.", "r²SCAN+rVV10": 0.42, "HSE06-D3(BJ)": 0.37, "rev-vdW-DF2": 0.45, "RPBE": 1.05, "ωB97M-V": 0.46}, {"member": "3", "note": "[Zr with 2 NMe₂] + Ga(NMe₂)₃ → [Zr with 3 NMe₂] + GaF(NMe₂)₂. With 3 NMe₂, the Zr atom has moved 2.7 Å from its site. By a learned potential, the surface with 3 NMe₂ on its Zr atom and 3 F fewer is metastable by about 0.8 eV. Its own record lists a doubt.", "r²SCAN+rVV10": 0.57, "HSE06-D3(BJ)": 0.48, "rev-vdW-DF2": 0.45, "RPBE": 0.41, "ωB97M-V": 0.6}, {"member": "4", "note": "[Zr with 3 NMe₂] + Ga(NMe₂)₃ → [Zr with 4 NMe₂] + GaF(NMe₂)₂. With 3 NMe₂, the Zr atom has moved 2.7 Å from its site. With 4 NMe₂, the Zr atom has moved 3.0 Å from its site. By a learned potential, the surface with 3 NMe₂ on its Zr atom and 3 F fewer is metastable by about 0.8 eV. Its own record lists a doubt.", "r²SCAN+rVV10": 0.99, "HSE06-D3(BJ)": 1.14, "rev-vdW-DF2": 1.15, "ωB97M-V": 0.98}]}, {"quantity": "the energy of the whole removal from this site by that reagent, in eV", "methods_and_checks": ["A model of a step in thermal atomic layer etching. Materials and reagents are varied systematically, so this pair needn't be a known or workable etch. Each value is the energy of its equation's right side less the left, so a large positive one is a very unfavourable step. What isn't in square brackets is a gas. Each gas is the one written molecule, though some would condense or form dimers, as those of Al and Ga do strongly. Plane-wave PAW DFT, with no zero-point terms. Learned potentials proposed the structures, r²SCAN+rVV10 converged them, and any other method is a single point on those. RPBE has no dispersion term, so can put a state that dispersion binds, as it does a large adsorbed molecule, far too high. This sort missed our check against the temperatures at which chlorosilanes and TiCl₄ begin to etch fluoride powders, which tests only an order. Over 17 cases, the energy of an atom's whole removal from one flat face in r²SCAN+rVV10 put 28 of 38 like pairs (74%) in the measured order, where the mark was 75% and chance gives 50%. Those cases rest on seven slabs, and no other ligand or sort of surface was tested. With two or more ligands on the atom, one search alone can miss a far lower form. "], "members": [{"member": "1", "note": "[surface] + Ga(NMe₂)₃ → [vacancy] + ZrF₃(NMe₂) + GaF(NMe₂)₂. Its own record lists a doubt.", "r²SCAN+rVV10": 3.37, "HSE06-D3(BJ)": 3.11, "rev-vdW-DF2": 2.78, "ωB97M-V": 3.42}, {"member": "2", "note": "[surface] + 2 Ga(NMe₂)₃ → [vacancy] + ZrF₂(NMe₂)₂ + 2 GaF(NMe₂)₂. Its own record lists a doubt.", "HSE06-D3(BJ)": 3.55, "rev-vdW-DF2": 3.23, "RPBE": 2.0, "ωB97M-V": 3.92}, {"member": "3", "note": "[surface] + 3 Ga(NMe₂)₃ → [vacancy] + ZrF(NMe₂)₃ + 3 GaF(NMe₂)₂. Its own record lists a doubt.", "r²SCAN+rVV10": 4.31, "HSE06-D3(BJ)": 4.04, "rev-vdW-DF2": 3.72, "ωB97M-V": 4.46}, {"member": "4", "note": "[surface] + 4 Ga(NMe₂)₃ → [vacancy] + Zr(NMe₂)₄ + 4 GaF(NMe₂)₂. Its own record lists a doubt.", "r²SCAN+rVV10": 4.95, "HSE06-D3(BJ)": 4.63, "rev-vdW-DF2": 4.33, "ωB97M-V": 5.11}]}]}